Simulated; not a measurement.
{"formula": "Zr2Si0.25Rh0.75", "space_group": "I4/mcm", "property": "random alloy", "of": {"alloy": "Zr2Si1-xRhx", "x": 0.75}, "method": {"name": "r²SCAN on a special quasirandom cell of 60 atoms, at 0 K and without the entropy of mixing", "program": "The DFT code, and icet 4.0 for the arrangement", "known_error": "We have no test on such alloys, and in our tests on eight alloys of two metals, the mixing energy missed the measured or fitted one by 17 meV per atom on average, and by 48 in Cu–Au."}, "notes": ["Those differ slightly, which adds to the error of any difference between the runs, and can by itself fail a check.", "The distances are means over each shared site's 10 nearest atoms.", "The formation energy is relative to ω-Zr (lower in r²SCAN than its usual form), fcc Rh and diamond Si.", "Our list of phases has no other structure of this formula, so none was compared."], "caution": "Some of these results are doubtful; see the notes after them.", "values": {"mixing_energy_meV_per_atom": 17.1, "interaction_parameter_eV_per_shared_site": 0.273, "formation_energy_eV_per_atom": -0.628, "net_spin_moment_μB_per_atom": 0.0, "density_g_per_cm3": 7.51, "volume_Å3_per_atom": 19.66, "volume_above_vegards_law_percent": -0.5, "mean_nearest_neighbour_distances_Å": {"Zr–Si": 2.81, "Zr–Rh": 2.82, "Si–Si": 2.73, "Si–Rh": 2.71, "Rh–Rh": 2.77}}, "structure": {"cell": {"a": 6.559, "c": 5.483}, "sites": [["Zr", "8h", 0.1621, 0.6621, 0], [{"Si": 0.25, "Rh": 0.75}, "4a", 0, 0, 0.25]], "relaxed_in": "r²SCAN", "starting_structure": "one between the relaxed Zr2Si and Zr2Rh, both begun in the structure of Zr2Si, which is a measured one from the Crystallography Open Database"}, "ground_state": {"method": "r²SCAN", "program": "dft", "energy_above_hull_meV_per_atom": 22}, "notes_on_the_results": {"notes": ["Among measured and predicted phases the hull is of Zr2Rh (I4/mmm) and Zr2Si (I4/mcm), and lies 5 meV per atom below the end members in this structure, from which the mixing energy is taken.", "The mixing energy takes the end members on the cell's own k-points, and would be 17.0 meV per atom with them on their usual meshes. In our tests on small cells of metals, the k-points left errors of up to 4 meV per atom in the mixing energy.", "Neither end member was found to have moments, and the cell was started with parallel spins on Rh. Another cell, which was started without spin, gave a mixing energy of 17.1 meV per atom, at x = 0.75. No other start was tried, so a lower state may exist.", "The cell ended with next to no moment.", "The structure is the supercell's average, in Zr2Si's symmetry, and the atoms lie up to 0.12 Å from its sites. A learned potential took the relaxation's first steps, and DFT finished it.", "The Zr₂Rh on the hull lies 7 meV per atom below a measured form, which is in space group I4/mcm (COD 1524522)."]}, "run_times": {"this_property": ["r²SCAN single point, 23 runs: from 5 s (6 atoms, 96 k-points, spin-polarised) to 55 s (6 atoms, 256 k-points, spin-polarised, light settings) on 4 vCPUs, summing to 7.8 min.", "r²SCAN single point, 3 runs: from 26 s (6 atoms, 1,000 k-points) to 4.3 min (60 atoms, 100 k-points) on 16 vCPUs (AMD EPYC), summing to 8.7 min.", "r²SCAN relaxation, 5 runs (6 atoms): from 6 s (7×7×7 k-mesh, 5 steps) to 22 s (96 k-points, spin-polarised, 6 steps) on 4 vCPUs (AMD EPYC), summing to 66 s.", "r²SCAN relaxation, 2 runs: 5 s (6 atoms, 768 k-points, 4 steps) and 5.2 min (60 atoms, 48 k-points, 6 steps) on 16 vCPUs (AMD EPYC).", "r²SCAN single point with band energies, 2 runs (6 atoms, 360 k-points): 8 s (bands at 216 k-points) and 15 s (bands at 163 k-points) on 4 vCPUs.", "The learned potential PET-MAD, first guess at the structure, which DFT may not use (6 atoms): 9 s on 4 vCPUs (Intel Xeon).", "The learned potential PET-OMat, relaxations of the shaken end members, with the choice of their supercell (60 atoms): 15 s on 4 vCPUs (Intel Xeon).", "icet and the learned potential PET-OMat, search for a special quasirandom structure, and its relaxation to start DFT from (60 atoms): 16 s on 4 vCPUs (Intel Xeon).", "r²SCAN relaxation, 2 runs (60 atoms, 48 k-points, spin-polarised, 7 steps): 2.4 to 2.7 h each on 16 vCPUs (AMD EPYC).", "Together these used 86 vCPU-hours.", "Its runs, timed or not, include those on its pure end members."]}}